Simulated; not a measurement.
{"formula": "ZrPd6Pt2", "space_group": "C2/m", "property": "relaxed structure and formation energy", "method": {"name": "r²SCAN", "program": "dft", "known_error": "On alloys and other crystals with few anions or none in our tests, it missed measured formation enthalpies by 0.05 eV per atom and volumes by 1.5% on average. Its competing phases and elements may have used any of our builds. Put on one zero, their energies agreed within 0.13 meV per atom in nine of ten, but about one magnetic run in fifty ended in another state."}, "notes": ["A learned potential took the relaxation's first steps, and DFT finished it. No distortion of lower symmetry was looked for, except any that an order of spins or orbitals brings, so the crystal may be unstable against one.", "The values with spin–orbit coupling rest on a further run, with no atom moved. All the others leave it out.", "The hull is built from a list of measured and predicted phases of these elements, in the same method. Most of those were relaxed by a learned potential and then loosely by DFT, which in a few left the potential's cell as it was.", "In our tests the cohesive energies of 22 transition metals missed by 0.4 eV per atom on average, and a compound carries its elements' errors in proportion.", "The states at the Fermi level are averaged over about 0.1 eV.", "A label such as Pd1 counts that element's sites, in the structure's order.", "The formation energy is relative to ω-Zr (lower in r²SCAN than its usual form), fcc Pd (ferromagnetic in r²SCAN, unlike the real metal; the moments lower that metal by about 10 meV per Pd atom) and fcc Pt."], "structure": {"cell": {"a": 8.834, "b": 3.998, "c": 8.329, "beta": 107.93}, "sites": [["Zr", "2a", 0, 0, 0], ["Pd", "4i", 0.001, 0, 0.6686], ["Pd", "4i", 0.3333, 0, 0.1151], ["Pd", "4i", 0.3337, 0, 0.4469], ["Pt", "4i", 0.3342, 0, 0.7787]], "relaxed_in": "r²SCAN", "before_relaxation": {"source": "a calculated one from the Alexandria database", "space_group": "C2/m", "cell": {"a": 8.921, "b": 4.027, "c": 8.413, "beta": 107.96}, "sites": [["Zr", "2a", 0, 0, 0], ["Pd", "4i", 0.0006, 0, 0.6683], ["Pd", "4i", 0.3337, 0, 0.1149], ["Pd", "4i", 0.3337, 0, 0.4467], ["Pt", "4i", 0.334, 0, 0.7784]]}}, "values": {"formation_energy_eV_per_atom": -0.452, "energy_above_hull_meV_per_atom": 31, "cohesive_energy_eV_per_atom": 5.08, "band_gap_eV": 0.0, "states_at_fermi_level_per_eV_per_atom": 0.92, "unenhanced_sommerfeld_coefficient_mJ_per_K2_per_mol_of_atoms": 2.17, "density_g_per_cm3": 13.29, "volume_Å3_per_atom": 15.55, "magnetic_order": "none", "formation_energy_with_spin_orbit_eV_per_atom": -0.443, "band_gap_with_spin_orbit_eV": 0.0, "states_at_fermi_level_with_spin_orbit_per_eV_per_atom": 0.88, "dimensions_of_bonding": 3, "is_polar": false, "nearest_neighbours_Å": {"Pd–Pd": 2.76, "Pd–Pt": 2.76, "Zr–Pd": 2.76}, "neighbours": {"Zr": "8 Pd (2 at 2.76, 2 at 2.80 and 4 at 2.82 Å) and 4 Pt at 2.81 Å [cuboctahedron]", "Pd1": "1 Zr at 2.76 Å, 8 Pd (2 at 2.79, 1 at 2.80 and 5 at 2.81 Å) and 3 Pt at 2.80 Å [cuboctahedron]", "Pd2": "5 Pd (1 at 2.76, 2 at 2.79 and 2 at 2.85 Å), 4 Pt (3 at 2.79 and 1 at 2.80 Å) and 3 Zr (1 at 2.80 and 2 at 2.82 Å) [cuboctahedron]", "Pd3": "3 Pt (1 at 2.76 and 2 at 2.83 Å) and 9 Pd (1 at 2.76, 3 at 2.79 and 5 at 2.81 Å) [cuboctahedron]", "Pt": "10 Pd at 2.76 to 2.83 Å and 2 Zr at 2.81 Å [cuboctahedron]"}, "shortest_distances_of_other_pairs_Å": {"Pt–Pt": 3.94, "Zr–Zr": 4.0}, "lowest_mixture_of_other_formulas": [{"formula": "ZrPd4Pt3", "space_group": "Immm", "share_of_atoms": 0.593, "formation_energy_eV_per_atom": -0.565, "structure_is_by_analogy": true}, {"formula": "ZrPd8", "space_group": "I4/mmm", "share_of_atoms": 0.333, "formation_energy_eV_per_atom": -0.439, "structure_is_by_analogy": true}, {"formula": "Pd", "share_of_atoms": 0.074}], "energy_above_that_mixture_meV_per_atom": 30}, "notes_on_the_results": {"notes": ["The crystal lies 31 meV per atom above another structure of this formula, one built by analogy with a form of ZrPd₆Au₂, in space group P4_2/mnm. That structure has a formation energy of −0.483 eV per atom and 15.5 Å³ per atom, and is listed with 18 atoms in its primitive cell. On its own mesh of k-points, that structure's gap is zero in r²SCAN.", "No lower state came from starting with parallel or opposed spins."]}, "run_times": {"relaxation_and_ground_state": ["The learned potential PET-MAD, first guess at the structure, which DFT may not use (9 atoms): 20 s on 4 vCPUs (AMD EPYC).", "r²SCAN single point, 3 runs (9 atoms): from 22 s (240 k-points, light settings) to 26 s (288 k-points, light settings) on 4 vCPUs (Intel Xeon), summing to 72 s.", "r²SCAN single point, 18 runs: from 9 s to 22 s (both of those: 9 atoms, 240 k-points, spin-polarised, light settings) on 16 vCPUs (Intel Xeon), summing to 4.9 min.", "r²SCAN relaxation, 2 runs (9 atoms): 18 s (288 k-points, 5 steps) and 45 s (675 k-points, 4 steps) on 16 vCPUs (Intel Xeon).", "r²SCAN single point with band energies (9 atoms, 320 k-points, bands at 432 k-points): 27 s on 16 vCPUs (Intel Xeon).", "r²SCAN single point with density of states (9 atoms, 144 k-points, 1,152-point k-mesh for the density of states): 16 s on 16 vCPUs (Intel Xeon).", "r²SCAN+SOC single point with density of states (9 atoms, 144 k-points, 1,152-point k-mesh for the density of states): 56 s on 16 vCPUs (Intel Xeon).", "Together these used 2.1 vCPU-hours."]}}